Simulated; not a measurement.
{"material": "amorphous Y₀.₈Al₀.₂O₁.₅ on GaAs", "family": "amorphous insulators on silicon, germanium and other cubic channels", "design": {"channel": "GaAs", "host": "Y", "guest": "Al", "share": 0.2, "nitrogen": 0}, "what": "one cell of amorphous Y₀.₈Al₀.₂O₁.₅", "formula": "Al8Y32O60", "method": "Quenched from the melt with the learned potential PET-MAD, which also gave the vibrations, and relaxed with its cell in r²SCAN (our DFT code). The gap with vibrations is from one snapshot, so its difference from the gap at rest is noisy. A gap is at Γ. It passes over one filled level for every 20 anions, and up to as many empty ones that are spread over fewer than ten atoms. The optical permittivity is from r²SCAN in VASP.", "check_against_measurements": {"summary": "This method failed its check, against internal photoemission from one group on 12 channels and photoemission from seven groups on silicon. Between channels, a change in the insulator's conduction edge over the channel's valence edge was 0.68 eV off (root mean square), where 0.5 was allowed and predicting no change gives 0.70. A change of insulator was 0.69 eV off for electrons, against 0.64, and 0.87 for holes, against 0.92. Without silica, both were about twice as far off as predicting no change. Against internal photoemission, the conduction edges of insulators other than silica lay 0.5 eV too low on silicon, on average, and 0.5 eV too high on germanium. Barriers for holes were 0.7 eV too high on average, and Al₂O₃'s and HfO₂'s on silicon 0.9 to 2.3 eV too high. Nine of the alloy channels weren't compared, SiGe among them. The channel's gap, which the barrier for electrons subtracts, is unchecked, as are the density, the permittivity and the bonds.", "properties": {}}, "caveats": ["By our own rule, a cell is partly crystallised if its cations' strongest Bragg peak is over half a perfect crystal's. Glassy ones have 0.15 to 0.4 of it, and some lie between.", "The hybrid's gaps of these glasses can miss those of real films by about 2 eV either way. Silica's is 9.9 eV against a measured 8.9 (Afanas'ev and Stesmans, 2000)."], "quench_ps": 14.1, "partly_crystallised": false, "density_g_cm3": 4.461, "optical_permittivity_zz": 3.466, "gap_ev": {"r2scan": 4.227, "hse06": 5.192, "dielectric_dependent_pbe0": 6.27, "dielectric_dependent_pbe0_with_vibrations": 6.136}, "cations": {"Al": {"anions_around": 4.0, "median_bond_angstrom": 1.768}, "Y": {"anions_around": 6.0, "median_bond_angstrom": 2.278}}, "largest_force_left_ev_angstrom": 0.033, "structure_from_learned_potential": {"lattice_angstrom": [[11.43, 0.0, 0.0], [0.0, 11.43, 0.0], [0.0, 0.0, 11.43]], "sites_fractional": [["Al", 0.0056, 0.4506, 0.0014], ["O", 0.1229, 0.437, 0.8997], ["O", 0.3672, 0.9722, 0.1086], ["Y", 0.4403, 0.6729, 0.0608], ["Y", 0.9247, 0.1439, 0.1098], ["Y", 0.6635, 0.4695, 0.1028], ["Y", 0.5874, 0.1708, 0.0264], ["Y", 0.3868, 0.5351, 0.6081], ["O", 0.9396, 0.3153, 0.0201], ["O", 0.5094, 0.416, 0.512], ["O", 0.6816, 0.4294, 0.7418], ["Y", 0.7027, 0.9096, 0.0786], ["O", 0.6604, 0.1771, 0.5075], ["Y", 0.3947, 0.9851, 0.9164], ["O", 0.4495, 0.407, 0.769], ["Y", 0.2406, 0.0979, 0.6539], ["Y", 0.4582, 0.4484, 0.3292], ["O", 0.5975, 0.9835, 0.9326], ["Al", 0.368, 0.1719, 0.4365], ["Y", 0.1753, 0.6496, 0.2382], ["O", 0.4814, 0.094, 0.373], ["O", 0.2418, 0.0886, 0.4559], ["Y", 0.9122, 0.4074, 0.3205], ["O", 0.6261, 0.8987, 0.6979], ["Y", 0.637, 0.6941, 0.32], ["Al", 0.2062, 0.3969, 0.3997], ["O", 0.6202, 0.8639, 0.4216], ["O", 0.2729, 0.5118, 0.3214], ["Y", 0.7987, 0.5106, 0.616], ["Al", 0.8987, 0.6852, 0.4055], ["Al", 0.0841, 0.8904, 0.8369], ["O", 0.8671, 0.9645, 0.1511], ["Y", 0.9945, 0.9452, 0.5829], ["O", 0.0816, 0.3265, 0.3475], ["Al", 0.9432, 0.8947, 0.2622], ["Y", 0.8962, 0.6917, 0.8297], ["O", 0.4818, 0.6733, 0.683], ["Y", 0.0868, 0.3825, 0.7128], ["O", 0.7878, 0.7669, 0.9766], ["O", 0.7825, 0.1321, 0.9683], ["Y", 0.7546, 0.0095, 0.7999], ["O", 0.4175, 0.1821, 0.949], ["O", 0.0881, 0.0679, 0.1847], ["O", 0.8534, 0.2233, 0.2697], ["O", 0.5376, 0.5668, 0.196], ["Y", 0.1017, 0.6283, 0.569], ["Y", 0.5638, 0.2882, 0.6364], ["O", 0.7129, 0.1833, 0.739], ["O", 0.355, 0.508, 0.9856], ["O", 0.5879, 0.5837, 0.9383], ["O", 0.185, 0.445, 0.5479], ["O", 0.4151, 0.1741, 0.5856], ["Y", 0.5912, 0.7432, 0.815], ["O", 0.8158, 0.9957, 0.6032], ["O", 0.6181, 0.0572, 0.179], ["Y", 0.7394, 0.8171, 0.564], ["Y", 0.3203, 0.3369, 0.8992], ["O", 0.3234, 0.7928, 0.2892], ["O", 0.3825, 0.9867, 0.7234], ["O", 0.4789, 0.6343, 0.4179], ["O", 0.2696, 0.6889, 0.5197], ["O", 0.2537, 0.7171, 0.0782], ["O", 0.0572, 0.5458, 0.1135], ["O", 0.2324, 0.6166, 0.7291], ["O", 0.0147, 0.5886, 0.3807], ["O", 0.328, 0.3032, 0.3758], ["Y", 0.2069, 0.6151, 0.9188], ["O", 0.9718, 0.5562, 0.6911], ["Y", 0.8426, 0.1972, 0.5817], ["Al", 0.374, 0.748, 0.4264], ["O", 0.4133, 0.7858, 0.8908], ["Y", 0.6614, 0.1819, 0.318], ["O", 0.2181, 0.2535, 0.7583], ["Y", 0.3313, 0.8009, 0.6865], ["O", 0.8853, 0.5389, 0.9537], ["O", 0.7641, 0.6341, 0.463], ["O", 0.9809, 0.9673, 0.3893], ["Y", 0.1893, 0.9157, 0.1126], ["O", 0.1523, 0.9012, 0.6929], ["O", 0.6285, 0.3498, 0.953], ["Y", 0.4679, 0.9388, 0.2612], ["O", 0.7497, 0.6861, 0.7095], ["O", 0.5901, 0.3237, 0.2115], ["O", 0.1827, 0.9655, 0.9275], ["O", 0.0663, 0.7488, 0.8986], ["Y", 0.0824, 0.1315, 0.368], ["O", 0.8428, 0.7719, 0.2897], ["O", 0.9142, 0.3165, 0.7175], ["Al", 0.573, 0.4578, 0.8496], ["O", 0.5738, 0.8004, 0.1663], ["O", 0.0342, 0.1341, 0.5693], ["Y", 0.8032, 0.3041, 0.8672], ["O", 0.802, 0.5411, 0.212], ["O", 0.9476, 0.7622, 0.5318], ["O", 0.0477, 0.7978, 0.1971], ["Y", 0.5248, 0.0015, 0.5619], ["O", 0.4007, 0.8726, 0.5128], ["O", 0.9355, 0.9137, 0.7938], ["Y", 0.9045, 0.6724, 0.1117], ["O", 0.8344, 0.3733, 0.4857]]}, "structure_after_r2scan": {"lattice_angstrom": [[11.485, 0.19, -0.145], [0.19, 11.448, -0.096], [-0.145, -0.096, 11.389]], "sites_fractional": [["Al", 0.0081, 0.4477, 0.9987], ["O", 0.1231, 0.428, 0.8972], ["O", 0.3595, 0.969, 0.11], ["Y", 0.4403, 0.6745, 0.0567], ["Y", 0.9225, 0.1452, 0.1107], ["Y", 0.6603, 0.4653, 0.1055], ["Y", 0.589, 0.1732, 0.0267], ["Y", 0.3837, 0.533, 0.6124], ["O", 0.9355, 0.3206, 0.027], ["O", 0.506, 0.4174, 0.5127], ["O", 0.6796, 0.4326, 0.7428], ["Y", 0.6982, 0.9071, 0.0834], ["O", 0.6673, 0.1945, 0.503], ["Y", 0.3941, 0.9888, 0.9215], ["O", 0.4483, 0.4065, 0.7666], ["Y", 0.24, 0.0956, 0.6501], ["Y", 0.4564, 0.45, 0.3297], ["O", 0.6004, 0.9873, 0.9342], ["Al", 0.3714, 0.1732, 0.4383], ["Y", 0.1764, 0.6532, 0.2381], ["O", 0.485, 0.0896, 0.3789], ["O", 0.2457, 0.0937, 0.4526], ["Y", 0.9134, 0.4058, 0.3224], ["O", 0.6297, 0.8985, 0.7003], ["Y", 0.6328, 0.6913, 0.3216], ["Al", 0.2076, 0.396, 0.3968], ["O", 0.6142, 0.8605, 0.4254], ["O", 0.2702, 0.5105, 0.3207], ["Y", 0.7989, 0.5107, 0.6198], ["Al", 0.8981, 0.6842, 0.4038], ["Al", 0.0853, 0.8937, 0.8329], ["O", 0.8581, 0.9721, 0.1582], ["Y", 0.9932, 0.9454, 0.5796], ["O", 0.0851, 0.324, 0.3437], ["Al", 0.9401, 0.8928, 0.2609], ["Y", 0.9018, 0.6962, 0.8287], ["O", 0.483, 0.6681, 0.6903], ["Y", 0.0836, 0.3778, 0.706], ["O", 0.7885, 0.769, 0.9737], ["O", 0.7827, 0.1375, 0.9677], ["Y", 0.7556, 0.0122, 0.8015], ["O", 0.4177, 0.1829, 0.952], ["O", 0.0854, 0.0655, 0.1821], ["O", 0.8547, 0.222, 0.2742], ["O", 0.5354, 0.5648, 0.1968], ["Y", 0.1029, 0.6279, 0.571], ["Y", 0.564, 0.2883, 0.636], ["O", 0.7151, 0.1855, 0.7378], ["O", 0.3573, 0.508, 0.9804], ["O", 0.5887, 0.5847, 0.9405], ["O", 0.1854, 0.4444, 0.5461], ["O", 0.4185, 0.1715, 0.589], ["Y", 0.5974, 0.7436, 0.8184], ["O", 0.814, 0.9974, 0.5993], ["O", 0.6085, 0.0548, 0.1782], ["Y", 0.7423, 0.8175, 0.5653], ["Y", 0.3221, 0.3363, 0.8945], ["O", 0.3183, 0.7955, 0.2931], ["O", 0.3801, 0.9846, 0.7279], ["O", 0.4784, 0.6355, 0.4156], ["O", 0.2694, 0.6859, 0.5217], ["O", 0.2537, 0.7151, 0.0772], ["O", 0.0643, 0.5485, 0.1052], ["O", 0.2333, 0.6172, 0.7333], ["O", 0.0158, 0.5888, 0.376], ["O", 0.3329, 0.3038, 0.3748], ["Y", 0.1989, 0.6077, 0.9228], ["O", 0.9751, 0.5562, 0.6894], ["Y", 0.8435, 0.1995, 0.5831], ["Al", 0.37, 0.7473, 0.4305], ["O", 0.4228, 0.792, 0.8946], ["Y", 0.6633, 0.1767, 0.3171], ["O", 0.2212, 0.2528, 0.752], ["Y", 0.3309, 0.7978, 0.6952], ["O", 0.8932, 0.5428, 0.9459], ["O", 0.7676, 0.633, 0.4607], ["O", 0.9881, 0.964, 0.387], ["Y", 0.1849, 0.9117, 0.1066], ["O", 0.151, 0.8992, 0.6905], ["O", 0.6249, 0.3504, 0.9504], ["Y", 0.4635, 0.9377, 0.2619], ["O", 0.753, 0.687, 0.7088], ["O", 0.5931, 0.3196, 0.2088], ["O", 0.183, 0.9689, 0.9242], ["O", 0.0712, 0.7547, 0.8946], ["Y", 0.0819, 0.1298, 0.3666], ["O", 0.842, 0.7729, 0.2879], ["O", 0.9126, 0.3179, 0.7227], ["Al", 0.5695, 0.4608, 0.8484], ["O", 0.5713, 0.7985, 0.1664], ["O", 0.0358, 0.1334, 0.5688], ["Y", 0.8008, 0.3072, 0.8684], ["O", 0.8025, 0.5386, 0.2088], ["O", 0.9462, 0.7628, 0.5315], ["O", 0.0426, 0.7971, 0.1896], ["Y", 0.517, 0.9931, 0.5671], ["O", 0.3944, 0.8685, 0.5222], ["O", 0.936, 0.9201, 0.7925], ["Y", 0.9024, 0.6667, 0.1111], ["O", 0.8491, 0.3762, 0.4904]]}, "run_times": ["r²SCAN and HSE06 on the channel's crystal in our DFT code (8 atoms): 46 s on 16 vCPUs (Intel Xeon).", "melt, quench and vibrations of the glass with PET-MAD, 6 runs (100 atoms): 1,628 to 1,835 s each on 4 vCPUs (AMD EPYC, Intel Xeon).", "r²SCAN relaxation of the glass in our DFT code, 6 runs (100 atoms): 88 to 340 s each on 16 vCPUs (AMD EPYC, Intel Xeon).", "levels of the glass in our DFT code, once with HSE06 and twice with dielectric-dependent PBE0, 6 runs (100 atoms): 212 to 380 s each on 16 vCPUs (AMD EPYC, Intel Xeon).", "melt and quench of the insulator on the channel with PET-MAD, 10 runs (225 atoms): 539 to 1,290 s each on 16 vCPUs (AMD EPYC, Intel Xeon).", "r²SCAN relaxation of the stack in our DFT code, 10 runs (225 atoms): 206 to 502 s each on 16 vCPUs (AMD EPYC, Intel Xeon)."]}